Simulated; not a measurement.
{"formula": "Np2ClF6", "space_group": "Immm", "property": "orbital make-up of the electronic states", "method": {"name": "r²SCAN+U (U = 1 eV on Np), with Löwdin's projections of the states", "program": "dft", "known_error": "We haven't tested it with a U on an f shell, and without a U another choice of orbitals often changes a share by 10 to 60% of itself, and typically moves a centre by 0.1 eV, or by 0.3 for an early metal's d and 0.7 for a metal's p."}, "notes": ["The DFT code projects the states on free atoms' orbitals, made orthogonal by Löwdin's method, and our own script averages over energy, so counts and shares are approximate.", "A shell's centre is the mean energy of the middle 80% of its filled states, over all its element's atoms, and its marks are the means around their 10% and 90% points. Its count includes its share of the bonds, so a formally empty shell has one too.", "What a shell has below the lowest energy that is counted, as in the 2s bands of N, O and F, is left out, so its count can be short.", "Energies are from the Fermi level, and states are counted down to −12 eV. A shell may have gaps between its marks, so its centre is a mean and needn't be a level. Weight in a distant band can pull a mark far out, and the centre too.", "The U lowers the filled states of the shell that it acts on and raises the empty ones, so these figures depend on its size.", "In reality the 5f states of Np are much changed by spin–orbit coupling and by correlation, which are left out, so their figures are only a rough guide.", "Densities of states are of both spins, and are converged to about 5%, except beside narrow peaks and in dips. Those at the Fermi level are averaged over about 0.1 eV, so beside a steep edge they take in its tail.", "The rest of the states lies in shells that aren't named, such as most elements' outer s, or in no orbital, as between the atoms. Most metals' empty p shells aren't projected on, so their neighbours' counts and shares take in part of that weight.", "The d shell of Np is wide enough to take in part of the neighbours' states, so its weight in the filled states and at the Fermi level can be too high.", "The remaining notes are on the crystal's structure and ground state.", "The ground state's moments on neptunium are the spins alone, without the orbital moments that spin–orbit coupling brings. The real moments on neptunium, and their order, may be quite different, or they may vanish.", "r²SCAN+U can choose the wrong magnetic order, or give one to a crystal that really has none."], "caution": "The crystal's structure or ground state is in some doubt; see the notes after the results.", "values": {"filled_shells": {"Np 6d": {"electrons_per_atom": 1.1, "centre_eV": -5.83, "lower_mark_eV": -7.0, "upper_mark_eV": -3.4}, "Np 5f": {"electrons_per_atom": 3.8, "centre_eV": -1.25, "lower_mark_eV": -4.0, "upper_mark_eV": -0.3}, "Cl 3p": {"electrons_per_atom": 5.3, "centre_eV": -2.73, "lower_mark_eV": -4.3, "upper_mark_eV": -2.2}, "F 2p": {"electrons_per_atom": 5.5, "centre_eV": -5.26, "lower_mark_eV": -6.7, "upper_mark_eV": -4.2}}, "states_at_the_fermi_level_per_eV_per_atom": 0.57, "mean_states_per_eV_per_atom_in_ranges_from_the_fermi_level": {"−1.5 to 0 eV": 0.52, "−0.3 to 0 eV": 0.37, "0 to 0.3 eV": 0.37, "0 to 1.5 eV": 0.074}, "shares_at_the_fermi_level_percent": {"Np 5f": 92, "F 2p": 4, "Cl 3p": 2, "Np 6d": 1, "the rest": 1}, "states_at_the_fermi_level_per_eV_per_atom_of_its_element": {"Np 6d": 0.028, "Np 5f": 2.33, "Cl 3p": 0.11, "F 2p": 0.036}}, "structure": {"cell": {"a": 4.139, "b": 7.242, "c": 9.356}, "sites": [["Np", "4i", 0, 0, 0.2924], ["Cl", "2a", 0, 0, 0], ["F", "4h", 0, 0.1689, 0.5], ["F", "8l", 0, 0.3323, 0.2144]], "relaxed_in": "r²SCAN+U (U = 1 eV on Np)", "starting_structure": "a calculated one from the Alexandria database"}, "ground_state": {"method": "r²SCAN+U", "program": "dft", "energy_above_hull_meV_per_atom": 48, "magnetic_order": "ferromagnetic", "kind_of_order_is_decided_in_this_method": false}, "notes_on_the_results": {"notes": ["Within 1.5 eV of the Fermi level the density of states, per eV and atom and averaged over about 0.1 eV, is highest (1.91) at −1.20 eV. It stays above half of that from −1.33 to −1.02 eV. Unaveraged, it is under 0.002, as in a gap or a very light band, from about +0.22 to +1.67 eV.", "The remaining notes are on the crystal's structure and ground state.", "The magnetic order is undecided, since the lowest states are too close to rank with confidence.", "An order of the f orbitals strains the crystal by up to 2.1% and shifts atoms by up to 0.04 Å, which is averaged out in the structure that is given.", "The electrons with a U may settle in several states, and this is the lowest that a search found in this cell. An order of f orbitals can distort a crystal far more here than it really does.", "The crystal comes out as a metal with its U, which suits insulators: a U favours moments, and an order of charges or orbitals that would open a gap can be missed."]}, "run_times": {"this_property": ["r²SCAN+U single point with density of states (9 atoms, 10×10×10 k-mesh, 18×18×18 k-mesh for the density of states, spin-polarised): 9.4 min on 16 vCPUs (Intel Xeon)."]}}